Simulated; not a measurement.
{"material": "I4₁/amd TiO₂(112) on P6₃/mmc Co(10-10)", "what": "A dielectric film's permittivity, and the inverse capacitance of its ideal interface, calculated in r²SCAN+rVV10", "check_against_measurements": "The interface capacitance from this method failed its check against measurements, so it is only an ideal, abrupt interface's and shouldn't be taken for a real device's. On six measured capacitors it did worse than guessing, being about 60 m²/F too low for two of amorphous Al₂O₃, for which sapphire stood in, and from 7 too low to 9 too high for the others. The permittivities were far better than guessing, but also missed the bars that were set beforehand: the static one through a few crystals with soft modes, and the electronic one narrowly.", "cell": {"method": "Both lattices are from r²SCAN+rVV10 in VASP, and the electrode is strained to fit the film. This is the pair's smallest fit, whose faces needn't be those that would grow. The learned potential PET-MAD, with D3's dispersion, relaxed 32 placings and chose the endings and how the two lie. The potential has no spin, so it held the electrode rigid, with stand-ins for any Fe or Co. r²SCAN+rVV10 in our DFT code then relaxed the stack to 0.01 eV/Å, within any symmetry that it nearly had, and with the electrode's last 3 Å held where that potential left it. In DFT the electrode started as a ferromagnet. It wasn't searched for unstable modes, and nothing tests whether the two would react.", "film": {"bulk_lattice_lengths_A": [3.785, 3.785, 9.516], "atoms": 120, "thickness_between_outer_atoms_A": 23.0, "plane_at_the_interface_before_relaxing": "4 O"}, "electrode": {"bulk_lattice_lengths_A": [2.466, 2.466, 4.003], "atoms": 60, "thickness_between_outer_atoms_A": 9.4, "plane_at_the_interface_before_relaxing": "6 Co", "strain_in_the_plane": "+3.5% and −4.6%"}, "shortest_distance_across": "1.89 Å, from the electrode's Co to the film's O"}, "with_frozen_ions": {"method": "r²SCAN+rVV10, with electrons and then holes drawn in by a charged sheet over the film. The ions are frozen.", "program": "our DFT code", "no_value": "The gate changed the filling of the film's own levels by more than our limit, which is 2% of the added carriers, with both electrons and holes. That says nothing of a real stack's leakage, since this functional's gaps are too narrow and the levels may belong to the film's cut faces."}, "bulk_crystal": {"method": "The dielectric response of the film's bulk crystal in r²SCAN+rVV10, along the film's normal, at 0 K and in a fixed cell", "program": "our DFT code", "known_error": "Against measurements, the electronic value was 5% too high on average (41 crystals). The static one was a median of 5% off (43), but up to 60% too high where a mode is soft, and over three times too high in rutile.", "pressure_at_this_lattice_GPa": -1.0, "static_permittivity": 50.9, "electronic_permittivity": 6.07}, "structure": {"about": "As relaxed above. The first 120 atoms are the film's.", "cell_in_the_plane_A": [[5.353, 5.459], [-5.353, 5.459]], "symbols": "O O Ti Ti O O O O Ti Ti O O O O Ti Ti O O O O Ti Ti O O O O Ti Ti O O O O Ti Ti O O O O Ti Ti O O O O Ti Ti O O O O Ti Ti O O O O Ti Ti O O O O Ti Ti O O O O Ti Ti O O O O Ti Ti O O O O Ti Ti O O O O Ti Ti O O O O Ti Ti O O O O Ti Ti O O O O Ti Ti O O O O Ti Ti O O O O Ti Ti O O Co Co Co Co Co Co Co Co Co Co Co Co Co Co Co Co Co Co Co Co Co Co Co Co Co Co Co Co Co Co Co Co Co Co Co Co Co Co Co Co Co Co Co Co Co Co Co Co Co Co Co Co Co Co Co Co Co Co Co Co", "positions_A": "-1.32 8.18 39.43; -0.16 10.91 39.43; -1.20 9.70 38.45; -0.27 6.97 38.45; -0.03 8.86 37.42; 3.91 6.13 37.43; -4.06 6.78 37.22; 2.59 4.05 37.22; 1.36 2.98 36.18; 2.52 5.71 36.18; -2.73 7.44 35.20; 1.26 4.71 35.20; 3.92 5.37 34.82; -0.04 8.10 34.82; -1.36 7.08 33.86; -0.11 9.81 33.86; -0.06 11.54 32.88; -1.41 8.81 32.88; 1.27 4.04 32.51; -2.74 6.77 32.51; 1.29 5.76 31.54; -2.77 8.49 31.54; 2.61 4.76 30.57; 1.27 2.03 30.56; -1.41 8.18 30.18; -0.06 10.91 30.18; -1.39 9.91 29.22; -0.08 7.18 29.22; -0.06 8.91 28.24; -1.41 6.18 28.24; -4.09 6.86 27.85; 2.61 4.13 27.85; 1.28 3.14 26.90; 2.60 5.86 26.90; -2.74 7.59 25.92; 1.26 4.86 25.92; 3.94 5.55 25.52; -0.05 8.27 25.53; -1.38 7.28 24.61; -0.07 10.02 24.58; -0.09 6.27 23.56; -1.40 9.00 23.61; 1.26 4.24 23.22; -2.72 6.95 23.22; 1.24 5.98 22.24; -2.77 8.70 22.31; 2.65 4.96 21.35; 1.23 2.26 21.34; -1.40 8.32 20.90; -0.01 11.07 20.91; -1.35 10.11 20.07; -0.13 7.37 19.88; -0.29 9.08 18.81; -1.35 6.31 18.78; -3.96 7.12 18.72; 2.52 4.37 18.79; 1.38 3.37 17.84; 2.53 6.12 17.82; -2.77 7.85 16.60; 1.34 4.99 16.76; -1.32 2.72 39.43; -0.16 5.45 39.43; -1.20 4.24 38.45; -0.27 1.51 38.45; -0.03 3.40 37.43; -1.44 6.13 37.43; 1.29 6.78 37.22; -2.76 4.05 37.22; 1.36 8.44 36.18; -2.83 5.71 36.17; 2.62 7.44 35.20; 1.26 10.17 35.20; -1.43 5.37 34.82; -0.04 2.64 34.82; 3.99 7.08 33.86; -0.11 4.35 33.86; -0.06 6.09 32.88; -1.41 3.36 32.88; 1.27 9.50 32.51; 2.62 6.77 32.51; -4.06 5.76 31.54; 2.59 8.49 31.54; -2.74 4.76 30.57; 1.27 7.49 30.57; -1.41 2.72 30.18; -0.06 5.45 30.18; -1.39 4.45 29.23; -0.08 1.72 29.22; -0.07 3.45 28.24; 3.95 6.17 28.24; 1.27 6.87 27.86; -2.74 4.14 27.85; 1.29 8.59 26.91; -2.75 5.87 26.91; 2.61 7.59 25.91; -4.08 4.86 25.91; -1.40 5.55 25.53; -0.07 2.82 25.52; 3.94 7.28 24.57; -0.09 4.54 24.58; -0.07 0.81 23.59; -1.42 3.54 23.57; 1.28 9.69 23.19; 2.58 6.98 23.18; -4.04 5.96 22.30; 2.61 8.68 22.22; -2.75 4.97 21.19; 1.26 7.67 21.20; -1.41 2.94 20.86; -0.05 5.61 20.77; -1.45 4.66 19.85; -0.06 1.91 19.97; -0.21 3.55 18.80; 3.98 6.32 19.03; 1.29 7.26 18.44; -2.78 4.31 18.35; 1.07 9.06 17.52; -2.84 6.11 17.50; 3.41 6.93 16.45; -4.62 5.42 16.93; 0.93 8.01 6.00; -1.30 7.56 6.72; 0.03 8.92 8.15; -2.20 8.47 8.87; 0.93 8.01 10.31; -1.31 7.56 11.00; 0.05 8.92 12.45; -2.21 8.47 13.13; 0.88 8.02 14.62; -1.29 7.53 15.31; -1.75 5.29 6.00; -3.98 4.83 6.72; -2.64 6.19 8.15; -4.87 5.74 8.87; -1.75 5.28 10.31; -3.98 4.83 11.01; -2.65 6.19 12.45; -4.88 5.75 13.17; -1.76 5.28 14.59; -3.94 4.80 15.27; 2.71 6.19 6.00; 0.48 5.74 6.72; 1.82 7.10 8.15; -0.41 6.65 8.87; 2.71 6.20 10.31; 0.48 5.74 11.00; 1.81 7.10 12.45; -0.42 6.65 13.13; 2.74 6.21 14.54; 0.39 5.76 15.31; 0.03 3.47 6.00; -2.20 3.01 6.72; -0.86 4.38 8.15; -3.09 3.92 8.87; 0.03 3.46 10.31; -2.20 3.01 11.00; -0.85 4.38 12.44; -3.08 3.90 13.15; -0.01 3.43 14.53; -2.21 3.02 15.31; -0.86 9.83 6.00; 2.26 3.92 6.72; 3.60 5.29 8.15; 1.37 4.83 8.87; -0.86 9.83 10.31; 2.26 3.92 10.99; 3.60 5.28 12.43; 1.38 4.83 13.18; -0.86 9.79 14.53; 2.26 3.92 15.28; -3.54 7.10 6.00; -0.41 1.19 6.72; 0.93 2.56 8.15; -1.30 2.10 8.87; -3.53 7.10 10.31; -0.41 1.19 11.00; 0.93 2.56 12.43; -1.30 2.09 13.15; -3.55 7.13 14.55; -0.36 1.07 15.41"}, "notes_on_the_results": {"warnings": ["At the interface, 1 O of the film's atoms lost at least half of their bonds within it."]}, "run_times": ["structure search with the learned potential PET-MAD and D3 (180 atoms): 345 s on 16 vCPUs (Intel Xeon).", "r²SCAN+rVV10 relaxation of the stack in our DFT code, with no result: 691 s on 32 vCPUs (AMD EPYC).", "r²SCAN+rVV10 relaxation of the stack in our DFT code (180 atoms): 3,143 s on 60 vCPUs (Intel Xeon).", "r²SCAN+rVV10 gating of the stack with frozen ions in our DFT code, 2 runs (180 atoms): 2,962 to 3,161 s each on 60 vCPUs (Intel Xeon).", "r²SCAN+rVV10 dielectric response of the bulk crystal in our DFT code (6 atoms): 31 s on 16 vCPUs (AMD EPYC)."]}